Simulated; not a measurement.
{"series": "Core levels after adsorption of BuSH on hydroxylated SiO₂", "what_changes": "its form and face", "about": "These values are gathered from the members' own records, and the series may have further members that aren't given here. A pair of members is compared in the methods that have both. The methods disagree on it if two put it in opposite orders, each by more than any stated margin, and it's otherwise too close to tell if one is within that margin. Signs are counted likewise. A percentage is null where the mean size is within the margin. Agreement between methods doesn't show that they're right.", "quantities": [{"quantity": "S 2p3/2 binding energy from the clean face's vacuum level, in eV", "methods_and_checks": ["Plane-wave PAW DFT in VASP 6.6.1, as the difference of total energies with and without a core hole, corrected on a surface for the hole's periodic images. Each functional takes the same structure, which r²SCAN+rVV10 in our DFT code relaxed, mostly from a learned potential's proposal. Each element's binding energies are tied to one measured line, so the functionals' agreement on their size shows little, and it's their changes between members that test them. The runs have a frozen core, and on our test molecules r²SCAN's 2p shifts of Al, Si, P and S were on average 6 to 7% larger than all-electron PySCF's, by up to 0.6 eV, and some metals' were off by as large a share or more. A small shift whose initial- and final-state parts nearly cancel can be off by a larger one. A member with unlike atoms of an element gives the sort that its note names. Unless the quantity names an element, that atom can be of another element from one member to the next, as the one that binds comes first. Outside metals each face has its own zero, its vacuum level, so a change of binding energy between faces includes that of their potentials, and spectra wouldn't show it as it stands. Members can differ in their site and coverage, and their own records have the known errors."], "members": [{"member": "α-cristobalite SiO₂(101) with 4.9 single silanols per nm²", "note": "2p3/2 of S in BuSH (which has no bond to the surface), bonded to H and C; its sort is unchecked against measurements", "r²SCAN": 169.01, "HSE06": 169.03, "PBEsol": 169.0}, {"member": "amorphous SiO₂ with 4.1 OH per nm²", "note": "2p3/2 of S in BuSH (which has no bond to the surface), bonded to H and C; its sort is unchecked against measurements", "r²SCAN": 169.57, "HSE06": 169.59, "PBEsol": 169.58}], "agreement": {"margin": 0.1, "all methods": {"on_each_member's_sign": {"agree": 2, "disagree": 0}, "on_each_pair's_order": {"agree": 1, "disagree": 0}}, "HSE06 against r²SCAN": {"on_each_member's_sign": {"agree": 2, "disagree": 0}, "on_each_pair's_order": {"agree": 1, "disagree": 0}, "mean_difference": 0.02, "mean_absolute_difference_as_percent_of_the_mean_size": 0.0, "mean_absolute_difference_in_changes_between_members_as_percent_of_their_mean_size": 0.0}, "PBEsol against r²SCAN": {"on_each_member's_sign": {"agree": 2, "disagree": 0}, "on_each_pair's_order": {"agree": 1, "disagree": 0}, "mean_difference": 0.0, "mean_absolute_difference_as_percent_of_the_mean_size": 0.0, "mean_absolute_difference_in_changes_between_members_as_percent_of_their_mean_size": 3.6}}}, {"quantity": "shift from free BuSH's S bonded to H and C, in eV", "methods_and_checks": ["Plane-wave PAW DFT in VASP 6.6.1, as the difference of total energies with and without a core hole, corrected on a surface for the hole's periodic images. Each functional takes the same structure, which r²SCAN+rVV10 in our DFT code relaxed, mostly from a learned potential's proposal. Each element's binding energies are tied to one measured line, so the functionals' agreement on their size shows little, and it's their changes between members that test them. The runs have a frozen core, and on our test molecules r²SCAN's 2p shifts of Al, Si, P and S were on average 6 to 7% larger than all-electron PySCF's, by up to 0.6 eV, and some metals' were off by as large a share or more. A small shift whose initial- and final-state parts nearly cancel can be off by a larger one. A member with unlike atoms of an element gives the sort that its note names. Unless the quantity names an element, that atom can be of another element from one member to the next, as the one that binds comes first. Outside metals each face has its own zero, its vacuum level, so a change of binding energy between faces includes that of their potentials, and spectra wouldn't show it as it stands. Members can differ in their site and coverage, and their own records have the known errors."], "members": [{"member": "α-cristobalite SiO₂(101) with 4.9 single silanols per nm²", "note": "2p3/2 of S in BuSH (which has no bond to the surface), bonded to H and C; counted from free BuSH's S bonded to H and C; its sort is unchecked against measurements", "r²SCAN": -0.03, "HSE06": -0.04, "PBEsol": -0.08}, {"member": "amorphous SiO₂ with 4.1 OH per nm²", "note": "2p3/2 of S in BuSH (which has no bond to the surface), bonded to H and C; counted from free BuSH's S bonded to H and C; its sort is unchecked against measurements", "r²SCAN": 0.52, "HSE06": 0.53, "PBEsol": 0.5}], "agreement": {"margin": 0.1, "all methods": {"on_each_member's_sign": {"agree": 1, "disagree": 0, "too_close_to_tell": 1}, "on_each_pair's_order": {"agree": 1, "disagree": 0}}, "HSE06 against r²SCAN": {"on_each_member's_sign": {"agree": 1, "disagree": 0, "too_close_to_tell": 1}, "on_each_pair's_order": {"agree": 1, "disagree": 0}, "mean_difference": 0.0, "mean_absolute_difference_as_percent_of_the_mean_size": 3.6, "mean_absolute_difference_in_changes_between_members_as_percent_of_their_mean_size": 3.6}, "PBEsol against r²SCAN": {"on_each_member's_sign": {"agree": 1, "disagree": 0, "too_close_to_tell": 1}, "on_each_pair's_order": {"agree": 1, "disagree": 0}, "mean_difference": -0.035, "mean_absolute_difference_as_percent_of_the_mean_size": 12.7, "mean_absolute_difference_in_changes_between_members_as_percent_of_their_mean_size": 5.5}}}, {"quantity": "C 1s binding energy from the clean face's vacuum level, in eV", "methods_and_checks": ["Plane-wave PAW DFT in VASP 6.6.1, as the difference of total energies with and without a core hole, corrected on a surface for the hole's periodic images. Each functional takes the same structure, which r²SCAN+rVV10 in our DFT code relaxed, mostly from a learned potential's proposal. Each element's binding energies are tied to one measured line, so the functionals' agreement on their size shows little, and it's their changes between members that test them. The runs have a frozen core, and on our test molecules r²SCAN's 2p shifts of Al, Si, P and S were on average 6 to 7% larger than all-electron PySCF's, by up to 0.6 eV, and some metals' were off by as large a share or more. A small shift whose initial- and final-state parts nearly cancel can be off by a larger one. A member with unlike atoms of an element gives the sort that its note names. Unless the quantity names an element, that atom can be of another element from one member to the next, as the one that binds comes first. Outside metals each face has its own zero, its vacuum level, so a change of binding energy between faces includes that of their potentials, and spectra wouldn't show it as it stands. Members can differ in their site and coverage, and their own records have the known errors."], "members": [{"member": "α-cristobalite SiO₂(101) with 4.9 single silanols per nm²", "note": "1s of C in BuSH (which has no bond to the surface), bonded to 2 H, C and S; its sort is unchecked against measurements", "r²SCAN": 291.0, "HSE06": 291.02, "PBEsol": 290.99}, {"member": "amorphous SiO₂ with 4.1 OH per nm²", "note": "1s of C in BuSH (which has no bond to the surface), bonded to 2 H, C and S; its sort is unchecked against measurements", "r²SCAN": 291.31, "HSE06": 291.33, "PBEsol": 291.29}], "agreement": {"margin": 0.1, "all methods": {"on_each_member's_sign": {"agree": 2, "disagree": 0}, "on_each_pair's_order": {"agree": 1, "disagree": 0}}, "HSE06 against r²SCAN": {"on_each_member's_sign": {"agree": 2, "disagree": 0}, "on_each_pair's_order": {"agree": 1, "disagree": 0}, "mean_difference": 0.02, "mean_absolute_difference_as_percent_of_the_mean_size": 0.0, "mean_absolute_difference_in_changes_between_members_as_percent_of_their_mean_size": 0.0}, "PBEsol against r²SCAN": {"on_each_member's_sign": {"agree": 2, "disagree": 0}, "on_each_pair's_order": {"agree": 1, "disagree": 0}, "mean_difference": -0.015, "mean_absolute_difference_as_percent_of_the_mean_size": 0.0, "mean_absolute_difference_in_changes_between_members_as_percent_of_their_mean_size": 3.2}}}, {"quantity": "shift from free BuSH's C bonded to 2 H, C and S, in eV", "methods_and_checks": ["Plane-wave PAW DFT in VASP 6.6.1, as the difference of total energies with and without a core hole, corrected on a surface for the hole's periodic images. Each functional takes the same structure, which r²SCAN+rVV10 in our DFT code relaxed, mostly from a learned potential's proposal. Each element's binding energies are tied to one measured line, so the functionals' agreement on their size shows little, and it's their changes between members that test them. The runs have a frozen core, and on our test molecules r²SCAN's 2p shifts of Al, Si, P and S were on average 6 to 7% larger than all-electron PySCF's, by up to 0.6 eV, and some metals' were off by as large a share or more. A small shift whose initial- and final-state parts nearly cancel can be off by a larger one. A member with unlike atoms of an element gives the sort that its note names. Unless the quantity names an element, that atom can be of another element from one member to the next, as the one that binds comes first. Outside metals each face has its own zero, its vacuum level, so a change of binding energy between faces includes that of their potentials, and spectra wouldn't show it as it stands. Members can differ in their site and coverage, and their own records have the known errors."], "members": [{"member": "α-cristobalite SiO₂(101) with 4.9 single silanols per nm²", "note": "1s of C in BuSH (which has no bond to the surface), bonded to 2 H, C and S; counted from free BuSH's C bonded to 2 H, C and S; its sort is unchecked against measurements", "r²SCAN": -0.29, "HSE06": -0.29, "PBEsol": -0.34}, {"member": "amorphous SiO₂ with 4.1 OH per nm²", "note": "1s of C in BuSH (which has no bond to the surface), bonded to 2 H, C and S; counted from free BuSH's C bonded to 2 H, C and S; its sort is unchecked against measurements", "r²SCAN": 0.02, "HSE06": 0.03, "PBEsol": -0.04}], "agreement": {"margin": 0.1, "all methods": {"on_each_member's_sign": {"agree": 1, "disagree": 0, "too_close_to_tell": 1}, "on_each_pair's_order": {"agree": 1, "disagree": 0}}, "HSE06 against r²SCAN": {"on_each_member's_sign": {"agree": 1, "disagree": 0, "too_close_to_tell": 1}, "on_each_pair's_order": {"agree": 1, "disagree": 0}, "mean_difference": 0.005, "mean_absolute_difference_as_percent_of_the_mean_size": 3.2, "mean_absolute_difference_in_changes_between_members_as_percent_of_their_mean_size": 3.2}, "PBEsol against r²SCAN": {"on_each_member's_sign": {"agree": 1, "disagree": 0, "too_close_to_tell": 1}, "on_each_pair's_order": {"agree": 1, "disagree": 0}, "mean_difference": -0.055, "mean_absolute_difference_as_percent_of_the_mean_size": 35.5, "mean_absolute_difference_in_changes_between_members_as_percent_of_their_mean_size": 3.2}}}, {"quantity": "shift from free BuSH's C bonded to 3 H and C, in eV", "methods_and_checks": ["Plane-wave PAW DFT in VASP 6.6.1, as the difference of total energies with and without a core hole, corrected on a surface for the hole's periodic images. Each functional takes the same structure, which r²SCAN+rVV10 in our DFT code relaxed, mostly from a learned potential's proposal. Each element's binding energies are tied to one measured line, so the functionals' agreement on their size shows little, and it's their changes between members that test them. The runs have a frozen core, and on our test molecules r²SCAN's 2p shifts of Al, Si, P and S were on average 6 to 7% larger than all-electron PySCF's, by up to 0.6 eV, and some metals' were off by as large a share or more. A small shift whose initial- and final-state parts nearly cancel can be off by a larger one. A member with unlike atoms of an element gives the sort that its note names. Unless the quantity names an element, that atom can be of another element from one member to the next, as the one that binds comes first. Outside metals each face has its own zero, its vacuum level, so a change of binding energy between faces includes that of their potentials, and spectra wouldn't show it as it stands. Members can differ in their site and coverage, and their own records have the known errors."], "members": [{"member": "α-cristobalite SiO₂(101) with 4.9 single silanols per nm²", "note": "1s of C in BuSH (which has no bond to the surface), bonded to 3 H and C; counted from free BuSH's C bonded to 3 H and C; its sort is unchecked against measurements", "r²SCAN": -0.7, "HSE06": -0.71, "PBEsol": -0.76}, {"member": "amorphous SiO₂ with 4.1 OH per nm²", "note": "1s of C in BuSH (which has no bond to the surface), bonded to 3 H and C; counted from free BuSH's C bonded to 3 H and C; its sort is unchecked against measurements", "r²SCAN": -1.12, "HSE06": -1.12, "PBEsol": -1.19}], "agreement": {"margin": 0.1, "all methods": {"on_each_member's_sign": {"agree": 2, "disagree": 0}, "on_each_pair's_order": {"agree": 1, "disagree": 0}}, "HSE06 against r²SCAN": {"on_each_member's_sign": {"agree": 2, "disagree": 0}, "on_each_pair's_order": {"agree": 1, "disagree": 0}, "mean_difference": -0.005, "mean_absolute_difference_as_percent_of_the_mean_size": 0.5, "mean_absolute_difference_in_changes_between_members_as_percent_of_their_mean_size": 2.4}, "PBEsol against r²SCAN": {"on_each_member's_sign": {"agree": 2, "disagree": 0}, "on_each_pair's_order": {"agree": 1, "disagree": 0}, "mean_difference": -0.065, "mean_absolute_difference_as_percent_of_the_mean_size": 7.1, "mean_absolute_difference_in_changes_between_members_as_percent_of_their_mean_size": 2.4}}}, {"quantity": "shift from free BuSH's C bonded to 2 H and 2 C, in eV", "methods_and_checks": ["Plane-wave PAW DFT in VASP 6.6.1, as the difference of total energies with and without a core hole, corrected on a surface for the hole's periodic images. Each functional takes the same structure, which r²SCAN+rVV10 in our DFT code relaxed, mostly from a learned potential's proposal. Each element's binding energies are tied to one measured line, so the functionals' agreement on their size shows little, and it's their changes between members that test them. The runs have a frozen core, and on our test molecules r²SCAN's 2p shifts of Al, Si, P and S were on average 6 to 7% larger than all-electron PySCF's, by up to 0.6 eV, and some metals' were off by as large a share or more. A small shift whose initial- and final-state parts nearly cancel can be off by a larger one. A member with unlike atoms of an element gives the sort that its note names. Unless the quantity names an element, that atom can be of another element from one member to the next, as the one that binds comes first. Outside metals each face has its own zero, its vacuum level, so a change of binding energy between faces includes that of their potentials, and spectra wouldn't show it as it stands. Members can differ in their site and coverage, and their own records have the known errors."], "members": [{"member": "α-cristobalite SiO₂(101) with 4.9 single silanols per nm²", "note": "1s of C in BuSH (which has no bond to the surface), bonded to 2 H and 2 C; counted from free BuSH's C bonded to 2 H and 2 C (the mean of 2 such atoms, at 290.67 eV in r²SCAN); its sort is unchecked against measurements", "r²SCAN": -0.43, "HSE06": -0.44, "PBEsol": -0.47}, {"member": "amorphous SiO₂ with 4.1 OH per nm²", "note": "1s of C in BuSH (which has no bond to the surface), bonded to 2 H and 2 C; the mean of 1 at -0.83 and 1 at -0.29 in r²SCAN; counted from free BuSH's C bonded to 2 H and 2 C (the one at 290.70 eV in r²SCAN, 1.52 and 1.53 Å from its heavy neighbours) and free BuSH's C bonded to 2 H and 2 C (the one at 290.65 eV in r²SCAN, 1.52 and 1.53 Å from its heavy neighbours); its sort is unchecked against measurements", "r²SCAN": -0.56, "HSE06": -0.57, "PBEsol": -0.62}], "agreement": {"margin": 0.1, "all methods": {"on_each_member's_sign": {"agree": 2, "disagree": 0}, "on_each_pair's_order": {"agree": 1, "disagree": 0}}, "HSE06 against r²SCAN": {"on_each_member's_sign": {"agree": 2, "disagree": 0}, "on_each_pair's_order": {"agree": 1, "disagree": 0}, "mean_difference": -0.01, "mean_absolute_difference_as_percent_of_the_mean_size": 2.0, "mean_absolute_difference_in_changes_between_members_as_percent_of_their_mean_size": 0.0}, "PBEsol against r²SCAN": {"on_each_member's_sign": {"agree": 2, "disagree": 0}, "on_each_pair's_order": {"agree": 1, "disagree": 0}, "mean_difference": -0.05, "mean_absolute_difference_as_percent_of_the_mean_size": 10.1, "mean_absolute_difference_in_changes_between_members_as_percent_of_their_mean_size": 15.4}}}]}